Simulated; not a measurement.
{"formula": "Y0.5Ca1.5Ru2O7", "space_group": "Fd-3m", "property": "random alloy", "of": {"alloy": "(Y1-xCax)2Ru2O7", "x": 0.75}, "method": {"name": "r²SCAN on a special quasirandom cell of 88 atoms, at 0 K and without the entropy of mixing", "program": "The DFT code, and icet 4.0 for the arrangement", "known_error": "We have no test on such alloys, and in our tests on eight alloys of two metals, the mixing energy missed the measured or fitted one by 17 meV per atom on average, and by 48 in Cu–Au."}, "notes": ["In our tests two codes' mixing energies differed by up to 1.3 meV per atom, which here would be 0.04 eV in the interaction parameter.", "In our tests on metals, r²SCAN made strong magnets' moments 14% too large on average, and gave moments to many that have no magnetic order, which can also shift a mixing energy.", "Without a U, r²SCAN's gap in a compound with moments on an open d shell can be several times too narrow, or missing.", "Spin–orbit coupling is left out, though it is strong on Ru, and can change or remove the moments, and with them the order and any gap.", "The cell holds only 4 Y atoms, so it is a rough stand-in for a random alloy.", "The distances are means over each shared site's 2 nearest atoms.", "The formation energy is relative to fcc Ca, hcp Y (ferromagnetic in r²SCAN, unlike the real metal; the moments lower that metal by about 40 meV per Y atom), hcp Ru and O₂ molecules."], "values": {"mixing_energy_meV_per_atom": -22.7, "interaction_parameter_eV_per_shared_site": -0.665, "formation_energy_eV_per_atom": -2.117, "net_spin_moment_μB_per_atom": 0.0, "mean_sizes_of_spin_moments_in_atomic_spheres_μB": {"Ru": 1.33, "O": 0.06}, "density_g_per_cm3": 5.26, "volume_Å3_per_atom": 12.01, "volume_above_vegards_law_percent": 0.0, "mean_nearest_neighbour_distances_Å": {"Y–O": 2.16, "Ca–O": 2.22}}, "structure": {"origin_choice": 2, "cell": {"a": 10.186}, "sites": [[{"Y": 0.25, "Ca": 0.75}, "16c", 0, 0, 0], ["Ru", "16d", 0.5, 0.5, 0.5], ["O", "8a", 0.125, 0.125, 0.125], ["O", "48f", 0.4276, 0.125, 0.125]], "relaxed_in": "r²SCAN", "starting_structure": "one between the relaxed Y2Ru2O7 and Ca2Ru2O7, both begun in the structure of Y2Ru2O7, which is a calculated one from the Materials Project"}, "ground_state": {"method": "r²SCAN", "program": "dft", "energy_above_hull_meV_per_atom": 0}, "notes_on_the_results": {"notes": ["The cell has no gap in r²SCAN, so HSE06 wasn't run.", "Among measured and predicted phases the hull is of Ca2Ru2O7 (Ima2) and Y2Ru2O7 (Fd-3m), and lies 7 meV per atom below the end members in this structure, from which the mixing energy is taken. The alloy lies below that hull.", "The mixing energy takes the end members on the cell's own k-points, and would be −22.7 meV per atom with them on their usual meshes. In our tests on small cells of metals, the k-points left errors of up to 4 meV per atom in the mixing energy.", "The cell's spins were started in the antiferromagnetic order that was found for Ca2Ru2O7. No other start was tried, so a lower state may exist, and a real alloy's spins may be disordered. The mixing energy is taken from each end member's own lowest state, which for Y2Ru2O7 is antiferromagnetic.", "The structure is the supercell's average, in Y2Ru2O7's symmetry, and the atoms lie up to 0.11 Å from its sites. A learned potential took the relaxation's first steps, and DFT finished it."]}, "run_times": {"this_property": ["r²SCAN single point, 4 runs (22 atoms): from 7 s (5×5×5 k-mesh, light settings) to 12 s (128 k-points, spin-polarised, light settings) on 4 vCPUs (AMD EPYC), summing to 41 s.", "r²SCAN single point, 10 runs (spin-polarised): from 8 s (22 atoms, 5×5×5 k-mesh, light settings) to 45 s (44 atoms, 245 k-points) on 16 vCPUs (AMD EPYC), summing to 3.9 min.", "r²SCAN relaxation, 3 runs (spin-polarised): from 15 s (22 atoms, 6×6×6 k-mesh, 5 steps) to 91 s (44 atoms, 72 k-points, 6 steps) on 16 vCPUs (AMD EPYC), summing to 2.3 min.", "r²SCAN single point with band energies, 2 runs (44 atoms, 72 k-points, spin-polarised): 43 s (bands at 8 k-points) and 76 s (bands at 48 k-points) on 16 vCPUs (AMD EPYC).", "The learned potential PET-MAD, first guess at the structure, which DFT may not use (22 atoms): 11 s on 4 vCPUs (Intel Xeon).", "r²SCAN single point, 5 runs (22 atoms): from 9 s (5×5×5 k-mesh, light settings) to 17 s (5×5×5 k-mesh, spin-polarised, light settings) on 4 vCPUs (AMD EPYC), summing to 63 s.", "r²SCAN single point, 13 runs (spin-polarised): from 9 s (22 atoms, 5×5×5 k-mesh, light settings) to 11 min (88 atoms, 100 k-points) on 16 vCPUs, summing to 23 min.", "r²SCAN relaxation, 5 runs (spin-polarised): from 12 s (22 atoms, 4×4×4 k-mesh, 5 steps) to 5.9 min (88 atoms, 3×3×3 k-mesh, 6 steps) on 16 vCPUs (AMD EPYC), summing to 8.8 min.", "r²SCAN single point with band energies, 3 runs (44 atoms, 72 k-points, spin-polarised): from 39 s (bands at 7 k-points) to 97 s (bands at 49 k-points) on 16 vCPUs (AMD EPYC), summing to 3.7 min.", "The learned potential PET-OMat, relaxations of the shaken end members, with the choice of their supercell (88 atoms): 31 s on 4 vCPUs (Intel Xeon).", "icet and the learned potential PET-OMat, search for a special quasirandom structure, and its relaxation to start DFT from (88 atoms): 35 s on 4 vCPUs (Intel Xeon).", "Together these used 12 vCPU-hours.", "Its runs, timed or not, include those on its pure end members."]}}